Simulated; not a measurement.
{"formula": "Mg3Nb6O11", "space_group": "P-3m1", "property": "surface energy and band edges", "of": {"face": "(0 1 -1 1)", "terminations": ["half a plane of Mg, with Nb at 0.94 Å beneath it as cut", "half a plane of Mg, with Nb4O5 at 1.04 Å beneath it as cut"]}, "method": {"name": "r²SCAN on a slab, with HSE06 for the band edges that are marked so", "program": "dft", "known_error": "In our tests on ten faces, ionisation energies were on average 0.4 eV off in HSE06 and 0.8 in r²SCAN, and up to 1.1 and 1.7 too low (MgO), and seven faces' affinities 0.3 and 0.4 eV off on average, and up to 0.9 and 1.2; the surface energy is untested."}, "notes": ["The band edges given are the crystal's own.", "The surface stress is rough: in our test on one face of a metal, it went from 0.8 to 1.9 N/m with the mesh and the thickness.", "The cut leaves half of one plane on each side, and a face that ends in a whole plane can have very different values.", "The cut breaks 9.1 Nb–O (2.08 to 2.22 Å), 7.2 Nb–Nb (2.80 Å) and 5.4 Mg–O (1.97 to 2.08 Å) bonds per nm², for the two new faces together.", "The slab's two sides differ, so its energy and stress are their means, and any pair of numbers is in the order of the terminations.", "The slab is bare and stoichiometric. A learned potential (PET-OMat) chose its cut and starting positions, from which r²SCAN relaxed it, with its middle held. A reconstruction may have been missed."], "caution": "Some of these results are doubtful; see the notes after them.", "structure": {"cell": {"a": 6.049, "c": 7.467}, "sites": [["Mg", "1a", 0, 0, 0], ["Mg", "2d", "1/3", "2/3", 0.0764], ["Nb", "6i", 0.1544, 0.8456, 0.653], ["O", "2d", "1/3", "2/3", 0.8124], ["O", "3f", 0.5, 0, 0.5], ["O", "6i", 0.1559, 0.8441, 0.1733]], "relaxed_in": "r²SCAN", "starting_structure": "a measured one from the Crystallography Open Database", "slab": {"atoms": 200, "thickness_A": 21.4, "surface_cell": {"a": 9.61, "b": 12.1, "gamma": 71.7}}}, "values": {"mean_surface_energy_J_per_m2": 1.74, "ionisation_energy_eV": [2.8, 3.64], "electron_affinity_eV": [2.3, 3.14], "ionisation_energy_hse06_eV": [3.21, 4.16], "electron_affinity_hse06_eV": [1.99, 2.93], "work_function_eV": [2.34, 3.18], "mean_tensile_surface_stress_averaged_over_directions_N_per_m": 1.2, "outer_atoms_move_out_from_slab_middle_A": [{"Mg": -1.0}, {"Mg": -0.18}]}, "ground_state": {"method": "r²SCAN", "program": "dft", "energy_above_hull_meV_per_atom": 0, "magnetic_order": "none"}, "notes_on_the_results": {"notes": ["Relaxing forms new Mg–O bonds of 2.09 Å in place of severed ones.", "It moves Mg atoms by up to 1.7 Å, so the values are of a face that has rearranged, and may no longer end as it was cut.", "The slab has no gap, because its faces have states of their own or charge passes between them. Moments or a larger reconstruction could open a gap and lower the energy.", "HSE06 was run on a mesh that is coarse for a slab with no gap, so its band edges are less sure.", "Another cut of this face gives 1.66 J/m², as the mean of its two sides.", "The remaining notes are on the crystal's structure and ground state.", "At its size, the gap in r²SCAN is typically 20 to 40% too narrow, by our tests, and can be under half the real one."]}, "run_times": {"this_property": ["The learned potential PET-OMat, first guess at the structure, which DFT may not use (20 atoms): 9 s on 4 vCPUs (Intel Xeon).", "The learned potential PET-OMat, screening and relaxations of candidate slabs, 3 runs (at most 128 atoms): from 79 s (1 face) to 8.1 min (13 faces) on 16 vCPUs, summing to 12 min.", "r²SCAN single point, 25 runs: from 17 s (20 atoms, 9×9×9 k-mesh) to 28 min (120 atoms, 30 k-points, cell with vacuum) on 16 vCPUs, summing to 2.1 h.", "r²SCAN single point, 5 runs: from 11 s (20 atoms, 5×5×5 k-mesh) to 53 s (40 atoms, 9 k-points, cell with vacuum) on 4 vCPUs (AMD EPYC), summing to 2.6 min.", "r²SCAN single point, 2 runs (200 atoms, 30 k-points, cell with vacuum): 98 min to 1.9 h each on 32 vCPUs (AMD EPYC).", "r²SCAN relaxation in a fixed cell, 14 runs (cell with vacuum): from 81 s (40 atoms, 16 k-points, 6 steps) to 4.8 h (200 atoms, 12 k-points, 7 steps) on 16 vCPUs, summing to 8.2 h.", "HSE06 single point with band energies (20 atoms, 100 k-points, bands at 2 k-points): 99 s on 16 vCPUs (AMD EPYC).", "r²SCAN single point with band energies (20 atoms, 100 k-points, bands at 1 k-point): 12 s on 4 vCPUs (AMD EPYC).", "r²SCAN single point with band energies (60 atoms, 20 k-points, bands at 16 k-points, cell with vacuum): 2.4 min on 16 vCPUs (AMD EPYC).", "HSE06 single point, 3 runs (cell with vacuum): from 7.1 min (40 atoms, 16 k-points) to 7.1 h (60 atoms, 16 k-points) on 16 vCPUs (AMD EPYC), summing to 7.4 h.", "HSE06 single point, 2 runs (cell with vacuum): 29 min (80 atoms, 8 k-points) and 55 min (120 atoms, 6 k-points) on 32 vCPUs (AMD EPYC).", "Together these used 445 vCPU-hours.", "These runs were for 6 cuts of its faces together."]}}